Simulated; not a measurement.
{"formula": "Ca2Pd5Bi", "space_group": "I4mm", "property": "plasma frequency and Fermi velocity", "method": {"name": "r²SCAN", "program": "The DFT code and BoltzTraP2 26.3.1", "known_error": "In our tests on 28 metals, its plasma frequencies missed the measured ones by 13% in the median and were mostly too high, most of all in the magnets Fe and FeSn, at 1.7 and 2.6 times the measured."}, "notes": ["BoltzTraP2 interpolated the bands from 126 irreducible k-points. The sums over the Fermi surface are at 300 K, without spin–orbit coupling. The plasma frequency is Drude's, unscreened. All electrons are taken to have one mean free path λ, which isn't calculated. Correlations that make electrons heavier are left out."], "values": {"plasma_frequency_eV": 3.74, "rms_fermi_velocity_1e5_m_per_s": 4.41, "resistivity_times_mean_free_path_1e-16_ohm_m2": 16.7, "lowest_plasma_frequency_eV": 3.67, "highest_plasma_frequency_eV": 3.89, "resistivity_times_mean_free_path_along_best_axis_1e-16_ohm_m2": 16.2, "resistivity_times_mean_free_path_along_worst_axis_1e-16_ohm_m2": 16.9}, "structure": {"cell": {"a": 6.369, "c": 7.468}, "sites": [["Ca", "4b", 0, 0.5, 0], ["Pd", "2a", 0, 0, 0.0189], ["Pd", "8c", 0.2209, 0.2209, 0.7435], ["Bi", "2a", 0, 0, 0.4115]], "relaxed_in": "r²SCAN", "starting_structure": "a calculated one from the Alexandria database"}, "ground_state": {"method": "r²SCAN", "program": "dft", "energy_above_hull_meV_per_atom": 64, "magnetic_order": "none"}, "notes_on_the_results": {"notes": ["The plasma frequency is 3.67 eV in the ab plane and 3.89 along c, with a root mean square of 3.74. On their own k-mesh, these sums have 0.52 states per eV and atom at the Fermi level.", "The resistivity times λ is 16.9 × 10⁻¹⁶ Ω m² in the ab plane and 16.2 along c, with a harmonic mean of 16.7."]}, "run_times": {"this_property": ["r²SCAN single point with band energies, 2 runs (8 atoms, 7×7×7 k-mesh): 16 s (bands at 59 k-points) and 26 s (bands at 126 k-points) on 4 vCPUs (AMD EPYC).", "r²SCAN single point with band energies (8 atoms, 7×7×7 k-mesh, bands at 320 k-points): 29 s on 16 vCPUs (AMD EPYC).", "BoltzTraP2, band interpolation and Boltzmann transport, 2 runs (8 atoms, 3 bands): 4 s (59 irreducible k-points) and 4 s (126 irreducible k-points) on 4 vCPUs (AMD EPYC).", "Together these used 11 vCPU-minutes."]}}